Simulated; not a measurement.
{"series": "The resistivity of foreign atoms on the Hf site of HfSi", "what_changes": "the foreign element", "about": "These values are gathered from the members' own records, and the series may have further members that aren't given here. A pair of members is compared in the methods that have both. The methods disagree on it if two put it in opposite orders, each by more than any stated margin, and it's otherwise too close to tell if one is within that margin. Signs are counted likewise. A percentage is null where the mean size is within the margin. Agreement between methods doesn't show that they're right.", "quantities": [{"quantity": "the added resistivity in the dilute limit, in µΩ·cm per at.%, as a mean over directions", "methods_and_checks": ["The cold residual resistivity of a lone relaxed defect, by plane-wave PAW DFT, with no spin–orbit coupling. This method passed its lab check on elemental metals. The main method differed from the measured residual resistivities of 67 solutes and vacancies, in 12 elemental metals, by 30% on average, where our limit for passing is 35%. The 6 vacancies were off by a factor of 1.6 on average (5 too high), and the 12 solutes in cobalt by a factor of 1.6 on average (11 too low). The worst was a magnetic solute, too low by a factor of 4.9 in r²SCAN, but within a quarter in three other functionals. The main method differed from 6 less certain values, among them Ru's only two, by a factor of 2.3 on average. We found no measurement for Rh, Ir or a compound."], "members": [{"member": "C bound to a vacancy on the Hf site", "note": "Defects add very much in this crystal, as they do in semimetals. The value is only the slope at vanishing concentration, with the pure, cold crystal's Fermi level. A whole at.% would shift and blur the bands, and may add far less, as it may at room temperature. Spin–orbit coupling, which these values lack, raises the small cell's by 46%. ", "r²SCAN": 136.0, "PBEsol": 128.0, "RPBE": 133.0, "LAK": 140.0}, {"member": "N bound to a vacancy on the Hf site", "note": "Defects add very much in this crystal, as they do in semimetals. The value is only the slope at vanishing concentration, with the pure, cold crystal's Fermi level. A whole at.% would shift and blur the bands, and may add far less, as it may at room temperature. Spin–orbit coupling, which these values lack, raises the small cell's by 50%.", "r²SCAN": 125.0, "PBEsol": 117.0, "RPBE": 121.0, "LAK": 127.0}, {"member": "O bound to a vacancy on the Hf site", "note": "Defects add very much in this crystal, as they do in semimetals. The value is only the slope at vanishing concentration, with the pure, cold crystal's Fermi level. A whole at.% would shift and blur the bands, and may add far less, as it may at room temperature. Spin–orbit coupling, which these values lack, raises the small cell's by 46%.", "r²SCAN": 116.0, "PBEsol": 110.0, "RPBE": 115.0, "LAK": 120.0}, {"member": "Cl bound to a vacancy on the Hf site", "note": "Defects add very much in this crystal, as they do in semimetals. The value is only the slope at vanishing concentration, with the pure, cold crystal's Fermi level. A whole at.% would shift and blur the bands, and may add far less, as it may at room temperature. Spin–orbit coupling, which these values lack, raises the small cell's by 46%.", "r²SCAN": 85.0, "PBEsol": 80.5, "RPBE": 82.1, "LAK": 84.7}], "agreement": {"margin": 0.1, "all methods": {"on_each_member's_sign": {"agree": 4, "disagree": 0}, "on_each_pair's_order": {"agree": 6, "disagree": 0}}, "PBEsol against r²SCAN": {"on_each_member's_sign": {"agree": 4, "disagree": 0}, "on_each_pair's_order": {"agree": 6, "disagree": 0}, "mean_difference": -6.62, "mean_absolute_difference_as_percent_of_the_mean_size": 5.7, "mean_absolute_difference_in_changes_between_members_as_percent_of_their_mean_size": 7.7}, "RPBE against r²SCAN": {"on_each_member's_sign": {"agree": 4, "disagree": 0}, "on_each_pair's_order": {"agree": 6, "disagree": 0}, "mean_difference": -2.73, "mean_absolute_difference_as_percent_of_the_mean_size": 2.4, "mean_absolute_difference_in_changes_between_members_as_percent_of_their_mean_size": 5.6}, "LAK against r²SCAN": {"on_each_member's_sign": {"agree": 4, "disagree": 0}, "on_each_pair's_order": {"agree": 6, "disagree": 0}, "mean_difference": 2.43, "mean_absolute_difference_as_percent_of_the_mean_size": 2.2, "mean_absolute_difference_in_changes_between_members_as_percent_of_their_mean_size": 9.2}}}]}